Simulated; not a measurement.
{"formula": "Li3LaAs2", "space_group": "P-3m1", "property": "band gap", "method": {"name": "HSE06, without phonons or spin–orbit coupling, but for the values that name the coupling", "program": "dft"}, "notes": ["In our tests on 16 gaps under 4 eV, HSE06 with the coupling was 0.2 eV narrower than measured on average, and it can be 1 eV narrower in an ionic crystal."], "structure": {"cell": {"a": 4.348, "c": 7.061}, "sites": [["Li", "1a", 0, 0, 0], ["Li", "2d", "1/3", "2/3", 0.1385], ["La", "1b", 0, 0, 0.5], ["As", "2d", "1/3", "2/3", 0.7608]], "relaxed_in": "r²SCAN", "starting_structure": "a calculated one from the Materials Project"}, "values": {"band_gap_eV": 0.87, "gap_type": "indirect", "valence_top_at": "Γ", "conduction_bottom_at": "L", "least_direct_gap_eV": 1.38, "least_direct_gap_at": "L", "band_gap_with_spin_orbit_eV": 0.81}, "ground_state": {"method": "r²SCAN", "program": "dft", "energy_above_hull_meV_per_atom": 0, "band_gap_eV": 0.81, "magnetic_order": "none"}, "notes_on_the_results": {"notes": ["The gap with spin–orbit coupling is HSE06's, less the 0.06 eV that the coupling takes from the gap in r²SCAN on this structure."], "on_the_method": {"known_error": "In our tests on 27 semiconductors to which it gave under 1 eV, HSE06 missed the measured gap by 0.2 eV on average."}}, "run_times": {"this_property": ["HSE06 single point with band energies (6 atoms, 144 k-points, bands at 1 k-point): 15 s on 16 vCPUs (AMD EPYC).", "r²SCAN+SOC single point with band energies (6 atoms, 144 k-points, with a search for the band edges over many further k-points): 5 s on 16 vCPUs (AMD EPYC).", "Together these used 5.3 vCPU-minutes.", "Of these, the runs added for a study of the band edges with spin–orbit coupling (methods run: r²SCAN+SOC) used 80 vCPU-seconds.", "A calculation may also rest on runs that weren't added for it."]}}